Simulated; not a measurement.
{"material": "amorphous SiO₂/largely crystalline HfO₂ with an oxide layer of 75% Ac and 25% Ce", "family": "dipole layers between amorphous silica and largely crystalline hafnia", "design": {"dopant": "Ac", "codopant": "Ce", "share": 25}, "added_cations_1e14_per_cm2": {"Ac": 5.44, "Ce": 1.81}, "method": "Learned potentials made this structure. NEP89 quenched the two films, and PET-MAD relaxed them, and then, with every mass set to 25 u, melted the middle of the stack at 5000 K, held it at 3200 K for 4.5 ps, cooled it to 1400 K in 9 ps and then to 100 K, and relaxed it. r²SCAN at 500 eV (PAW, Γ point, dipole correction) then relaxed it for up to 12 steps, towards 0.12 eV/Å. Atoms tagged 0 stayed where the potentials put them, and those tagged 2 moved as one body. The undoped stacks' and crystalline oxides' values were calculated beforehand in the DFT code, with the same PAW files. A threshold shift is the vacuum step of a blank, which is the same stack with a layer of HfO₂, less this stack's.", "check_against_measurements": "This method missed its check: for six elements, differences between mean shifts were 0.32 V off, where 0.25 was allowed and predicting no change gives 0.44. That supports a large change's direction, and not its size. The other quantities are unchecked. No measured shift was compared for Ac. No measured shift was compared for Ce.", "limits": "There is no silicon channel, gate metal or fixed charge, and the layer was put at the interface by hand. The potentials have no explicit long-range electrostatics. PET-MAD's energies favour large dipoles more than r²SCAN's do, so it probably exaggerates differences between layers. The slab's free faces can set its gap. The melt's height is fixed by an assumed volume for each oxide, which the added thickness mostly repeats.", "note": "This is one small glass. Its step scatters from glass to glass by 0.6 to 1.2 V, depending on the layer, so only the mean of many is a prediction. A state's shares are as the DFT code divides it among the atoms, and another division would give other shares.", "zero_of_the_shifts": "The blank only adds HfO₂ to HfO₂, which should shift nothing, yet its vacuum step lies 0.26 ± 0.05 V from that of the stack with no layer, for an unknown cause. So the zero of these shifts is unsure by about that much, and those from the blank were mostly more negative than the measured ones.", "threshold_shift_of_all_cells_V": {"mean": -0.518, "standard_error": 0.067, "cells": 126, "mean_from_the_stack_with_no_layer": -0.249}, "r2SCAN": {"vacuum_step_hafnia_less_silica_eV": -1.512, "slab_gap_eV": 1.371, "highest_filled_state_shares": {"Si": 0.01, "O": 0.94, "Hf": 0.0, "Ac": 0.04, "Ce": 0.01}, "lowest_empty_state_shares": {"Si": 0.0, "O": 0.06, "Hf": 0.0, "Ac": 0.0, "Ce": 0.94}, "threshold_shift_V": -0.181, "largest_force_left_eV_per_angstrom": 0.088, "dopants": {"Ac": {"effective_coordination_number": 5.64, "oxygen_bond_angstrom": 2.54, "share_of_its_oxygens_on_Si": 0.58, "share_of_its_oxygens_on_Hf": 0.38}, "Ce": {"effective_coordination_number": 5.28, "oxygen_bond_angstrom": 2.228, "share_of_its_oxygens_on_Si": 0.36, "share_of_its_oxygens_on_Hf": 0.55}}, "Si_O_Si_bridges": 41, "oxygens_on_one_Si": 14, "O_O_bonds": 0}, "structure_from_the_learned_potentials": {"cell_angstrom": [10.5, 10.5, 30.0], "elements": "Si O O O O O Si O O O O O Si Si O Si O O O Si O O O Si O Si Si Si O O Si Si O Si Si Si O O O Si Si O Si O O Si O O O O O Si O Si O O O O Si O Si O Si O O O O O O O O O O O O O O O Hf Hf O O O O O Hf Hf Hf Hf O O O O O O O Hf O Hf Hf O Hf O Hf Hf O O O O O Hf O O O O O O Hf O O O Hf O O Hf Hf O Hf O O Hf O Hf Hf O Hf O O O O O O Hf Hf Ac Ac O O Ac O O O Ac O O Ac O O O Ac Ce Ce O O O", "tags": "110111110011111110000100100001110110001000001000001010101010001011100111111222121221212111212211212222212221112112122112121111122212212211122211111111111111111111111", "positions_angstrom": [[9.83, 2.169, 12.007], [2.656, 8.636, 12.514], [5.498, 1.942, 8.039], [8.126, 8.773, 11.754], [4.107, 6.388, 12.422], [3.59, 7.748, 10.225], [2.492, 6.708, 9.676], [3.238, 1.598, 12.832], [8.62, 5.064, 6.939], [3.021, 6.167, 8.245], [3.967, 3.856, 11.453], [0.063, 0.888, 12.713], [6.714, 8.27, 11.201], [10.431, 0.269, 14.223], [2.843, 8.148, 16.728], [7.028, 2.791, 12.626], [0.063, 4.475, 15.913], [2.45, 4.68, 6.036], [6.457, 4.384, 8.268], [3.416, 8.642, 6.5], [3.221, 0.674, 7.679], [8.211, 5.711, 9.515], [1.993, 8.897, 7.296], [6.089, 3.212, 7.217], [9.267, 5.868, 11.734], [8.752, 9.887, 7.561], [2.376, 6.126, 6.73], [6.188, 8.374, 8.051], [5.011, 3.895, 6.213], [3.874, 1.593, 10.167], [9.776, 5.218, 13.184], [4.137, 2.241, 11.678], [9.232, 0.253, 6.262], [7.797, 5.52, 11.073], [3.909, 7.897, 11.83], [0.744, 7.982, 7.823], [3.233, 3.182, 8.032], [9.786, 8.64, 7.734], [1.065, 7.54, 9.387], [7.53, 5.58, 8.055], [8.826, 3.444, 6.84], [0.48, 1.343, 7.879], [0.002, 1.269, 6.32], [3.533, 9.895, 5.47], [2.151, 5.661, 10.865], [3.462, 3.5, 6.432], [7.404, 2.807, 6.369], [4.726, 8.61, 7.433], [8.807, 0.345, 8.88], [3.287, 2.171, 5.526], [7.259, 4.148, 11.704], [3.953, 1.818, 8.581], [10.278, 2.025, 10.442], [2.821, 0.724, 6.073], [9.093, 7.206, 18.748], [9.991, 2.781, 5.912], [5.702, 2.03, 12.097], [9.069, 2.975, 8.382], [3.657, 6.764, 17.041], [6.768, 6.92, 7.633], [9.789, 1.638, 8.939], [0.836, 6.633, 6.892], [3.149, 5.093, 12.105], [7.237, 9.408, 7.387], [0.045, 9.149, 14.163], [8.265, 1.852, 12.133], [10.148, 3.614, 12.794], [3.229, 7.18, 5.819], [1.272, 0.677, 5.558], [6.704, 6.642, 11.43], [7.07, 2.908, 14.24], [6.344, 8.584, 9.643], [1.423, 3.422, 19.564], [8.891, 5.499, 20.818], [9.035, 0.135, 18.888], [10.043, 5.422, 24.481], [1.986, 5.427, 24.52], [7.554, 3.679, 22.712], [2.726, 1.961, 18.921], [0.838, 0.172, 24.101], [7.809, 5.544, 16.905], [10.08, 3.671, 22.524], [1.987, 8.921, 24.52], [9.186, 1.95, 20.785], [4.788, 5.433, 24.462], [10.203, 10.491, 20.507], [3.418, 8.926, 22.986], [10.21, 3.865, 20.466], [2.413, 5.278, 19.286], [3.668, 8.869, 20.678], [4.789, 1.933, 24.464], [7.685, 8.929, 16.838], [10.08, 7.173, 22.524], [4.829, 7.178, 22.504], [1.225, 0.608, 19.362], [6.248, 1.89, 20.639], [8.671, 5.429, 23.008], [6.232, 8.979, 20.46], [8.67, 1.929, 23.008], [0.838, 7.174, 24.103], [7.556, 7.181, 22.713], [6.079, 0.181, 24.096], [4.788, 8.93, 24.46], [2.264, 9.021, 18.888], [0.84, 3.673, 24.103], [2.3, 0.173, 22.702], [4.828, 3.676, 22.508], [3.707, 0.104, 18.7], [6.508, 7.192, 18.767], [3.85, 3.706, 18.81], [6.08, 3.68, 24.095], [0.329, 6.366, 13.624], [8.266, 1.988, 17.19], [7.228, 5.431, 24.525], [3.688, 1.884, 20.799], [2.302, 3.676, 22.706], [10.043, 8.929, 24.48], [7.669, 8.889, 18.844], [4.277, 1.508, 15.623], [1.99, 1.922, 24.52], [6.204, 5.451, 20.552], [6.08, 7.181, 24.093], [6.59, 3.65, 18.839], [3.681, 5.43, 20.84], [5.137, 7.219, 20.351], [7.67, 5.476, 18.993], [1.671, 2.146, 17.231], [3.42, 1.926, 22.988], [7.231, 1.932, 24.53], [7.552, 0.182, 22.714], [5.174, 3.675, 20.379], [7.228, 8.932, 24.526], [3.418, 5.428, 22.988], [5.079, 0.148, 20.297], [2.3, 7.176, 22.701], [8.67, 8.932, 23.007], [8.923, 8.879, 20.82], [2.54, 5.531, 17.029], [9.117, 3.851, 18.824], [4.827, 0.179, 22.507], [10.048, 1.923, 24.477], [10.078, 0.169, 22.521], [10.319, 7.188, 20.359], [7.735, 1.975, 19.166], [6.55, 0.715, 15.912], [6.788, 7.361, 15.231], [6.49, 0.318, 18.651], [1.231, 0.846, 15.038], [10.5, 8.179, 12.014], [9.178, 0.762, 15.1], [2.441, 4.63, 13.43], [5.562, 9.336, 14.898], [0.477, 6.989, 16.32], [3.886, 6.922, 18.699], [0.931, 5.512, 20.71], [2.569, 3.179, 15.222], [0.741, 9.37, 17.459], [1.306, 7.052, 18.805], [8.506, 5.38, 14.179], [3.376, 10.13, 14.411], [8.627, 3.859, 15.908], [10.476, 0.79, 17.137], [4.888, 6.433, 16.118], [5.326, 8.702, 12.012], [0.971, 8.887, 20.489]]}, "structure_after_r2SCAN": {"cell_angstrom": [10.5, 10.5, 30.0], "elements": "Si O O O O O Si O O O O O Si Si O Si O O O Si O O O Si O Si Si Si O O Si Si O Si Si Si O O O Si Si O Si O O Si O O O O O Si O Si O O O O Si O Si O Si O O O O O O O O O O O O O O O Hf Hf O O O O O Hf Hf Hf Hf O O O O O O O Hf O Hf Hf O Hf O Hf Hf O O O O O Hf O O O O O O Hf O O O Hf O O Hf Hf O Hf O O Hf O Hf Hf O Hf O O O O O O Hf Hf Ac Ac O O Ac O O O Ac O O Ac O O O Ac Ce Ce O O O", "tags": "110111110011111110000100100001110110001000001000001010101010001011100111111222121221212111212211212222212221112112122112121111122212212211122211111111111111111111111", "positions_angstrom": [[9.732, 2.042, 11.936], [2.693, 8.594, 12.398], [5.498, 1.942, 8.039], [8.232, 8.758, 11.666], [4.217, 6.402, 12.354], [3.711, 7.752, 10.154], [2.552, 6.758, 9.665], [3.036, 1.71, 12.786], [8.62, 5.064, 6.939], [3.021, 6.167, 8.245], [3.912, 3.879, 11.375], [-0.177, 0.649, 12.549], [6.802, 8.263, 11.177], [10.24, 0.051, 14.062], [2.52, 7.879, 16.342], [6.908, 2.718, 12.442], [-0.222, 4.256, 15.637], [2.45, 4.68, 6.036], [6.457, 4.384, 8.268], [3.416, 8.642, 6.5], [3.221, 0.674, 7.679], [8.212, 5.721, 9.502], [1.993, 8.897, 7.296], [6.089, 3.212, 7.217], [9.292, 5.626, 11.682], [8.752, 9.887, 7.561], [2.376, 6.126, 6.73], [6.188, 8.374, 8.051], [5.011, 3.895, 6.213], [3.772, 1.573, 10.143], [9.695, 5.029, 13.188], [3.992, 2.253, 11.638], [9.232, 0.253, 6.262], [7.788, 5.456, 11.046], [4.006, 7.922, 11.769], [0.744, 7.982, 7.823], [3.233, 3.182, 8.032], [9.786, 8.64, 7.734], [1.113, 7.579, 9.381], [7.53, 5.58, 8.055], [8.826, 3.444, 6.84], [0.48, 1.343, 7.879], [0.002, 1.269, 6.32], [3.533, 9.895, 5.47], [2.158, 5.776, 10.89], [3.462, 3.5, 6.432], [7.404, 2.807, 6.369], [4.726, 8.61, 7.433], [8.807, 0.345, 8.88], [3.287, 2.171, 5.526], [7.105, 4.106, 11.579], [3.953, 1.818, 8.581], [10.314, 2.025, 10.417], [2.821, 0.724, 6.073], [8.778, 7.066, 18.519], [9.991, 2.781, 5.912], [5.563, 1.968, 11.991], [9.069, 2.975, 8.382], [3.333, 6.529, 16.775], [6.768, 6.92, 7.633], [9.789, 1.638, 8.939], [0.836, 6.633, 6.892], [3.188, 5.145, 12.08], [7.237, 9.408, 7.387], [0.145, 8.977, 14.066], [8.147, 1.814, 11.9], [10.065, 3.412, 12.832], [3.229, 7.18, 5.819], [1.272, 0.677, 5.558], [6.793, 6.641, 11.469], [6.971, 2.792, 14.06], [6.391, 8.554, 9.63], [1.122, 3.331, 19.304], [8.573, 5.345, 20.569], [8.712, -0.051, 18.636], [9.735, 5.277, 24.218], [1.678, 5.283, 24.258], [7.246, 3.535, 22.45], [2.395, 1.814, 18.69], [0.53, 0.028, 23.838], [7.517, 5.441, 16.695], [9.772, 3.527, 22.261], [1.679, 8.777, 24.258], [8.801, 1.819, 20.532], [4.48, 5.289, 24.199], [9.885, 10.357, 20.244], [3.11, 8.782, 22.723], [9.889, 3.711, 20.185], [2.081, 5.11, 19.047], [3.357, 8.692, 20.475], [4.481, 1.788, 24.201], [7.435, 8.727, 16.599], [9.772, 7.029, 22.262], [4.521, 7.034, 22.241], [0.758, 0.77, 19.216], [5.922, 1.724, 20.382], [8.363, 5.285, 22.746], [5.907, 8.837, 20.209], [8.363, 1.785, 22.745], [0.53, 7.03, 23.84], [7.248, 7.037, 22.45], [5.771, 0.037, 23.833], [4.48, 8.786, 24.197], [2.071, 8.695, 18.646], [0.532, 3.529, 23.84], [1.992, 0.029, 22.44], [4.52, 3.532, 22.245], [3.316, -0.08, 18.519], [6.18, 7.032, 18.531], [3.551, 3.555, 18.585], [5.773, 3.536, 23.833], [0.216, 6.195, 13.641], [8.039, 1.805, 16.951], [6.92, 5.287, 24.262], [3.38, 1.746, 20.564], [1.995, 3.532, 22.443], [9.735, 8.785, 24.217], [7.357, 8.723, 18.564], [4.045, 1.255, 15.548], [1.682, 1.778, 24.257], [5.891, 5.296, 20.309], [5.773, 7.037, 23.83], [6.307, 3.493, 18.595], [3.374, 5.324, 20.573], [4.828, 7.068, 20.097], [7.356, 5.335, 18.763], [1.382, 2.014, 17.012], [3.112, 1.782, 22.726], [6.923, 1.788, 24.268], [7.244, 0.038, 22.451], [4.87, 3.519, 20.118], [6.92, 8.788, 24.263], [3.111, 5.284, 22.725], [4.758, -0.007, 20.039], [1.992, 7.032, 22.438], [8.362, 8.788, 22.744], [8.617, 8.71, 20.592], [2.212, 5.33, 16.883], [8.837, 3.746, 18.525], [4.519, 0.035, 22.244], [9.74, 1.779, 24.214], [9.771, 0.025, 22.258], [10.009, 7.06, 20.111], [7.395, 1.781, 18.904], [6.321, 0.46, 15.597], [6.442, 7.084, 14.98], [6.159, 0.156, 18.387], [0.909, 0.836, 14.877], [10.567, 7.947, 11.896], [8.921, 0.349, 14.917], [2.476, 4.75, 13.412], [5.172, 9.042, 14.829], [0.104, 6.852, 16.119], [3.528, 6.945, 18.424], [0.596, 5.369, 20.479], [2.412, 3.007, 14.971], [0.612, 9.322, 17.299], [0.965, 6.871, 18.566], [8.328, 5.262, 14.04], [2.975, 9.826, 14.551], [8.332, 3.731, 15.751], [10.194, 0.702, 16.929], [4.603, 6.078, 15.975], [5.424, 8.707, 11.975], [0.675, 8.785, 20.154]]}, "run_times": ["melt and quench of 2 cells with the learned potential PET-MAD, 64 runs (165 atoms): 2,107 to 7,137 s each on 4 vCPUs (AMD EPYC, Intel Xeon).", "r²SCAN relaxation, 128 runs (165 atoms): 450 to 18,720 s each on 16 vCPUs (AMD EPYC, Intel Xeon).", "HSE06 single point, 4 runs (165 atoms): 809 to 3,202 s each on 16 vCPUs (AMD EPYC, Intel Xeon)."]}